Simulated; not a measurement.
{"formula": "Sr6NiRh", "space_group": "C2/m", "property": "magnetic moments under pressure", "method": {"name": "r²SCAN+rVV10, from cells of slightly less and more volume with the shape and atoms relaxed, at 0 K", "program": "dft", "known_error": "In our tests of r²SCAN on three strongly magnetic metals, the net moment's fall with pressure was within 12% of the measured one in two of them, but three times too small in YFe₂, and in 29 crystals whose d ln m/d ln V was 1 or more, another meta-GGA found no magnetic order in half, and typically differed by a factor of two in the rest."}, "notes": ["Its molecules, chains or layers are only weakly bound to one another, so the modulus, and any slope per GPa, is rough."], "caution": "The crystal's structure or ground state is in some doubt; see the notes after the results.", "values": {"log_moment_slope_with_log_volume": 3.63, "hydrostatic_bulk_modulus_GPa": 16.9}, "structure": {"cell": {"a": 7.323, "b": 12.727, "c": 7.323, "beta": 107.76}, "sites": [["Sr", "4i", 0.2512, 0, 0.7492], ["Sr", "8j", 0.2485, 0.3428, 0.748], ["Ni", "2a", 0, 0, 0], ["Rh", "2d", 0, 0.5, 0.5]], "relaxed_in": "r²SCAN+rVV10", "starting_structure": "a calculated one from the Alexandria database"}, "ground_state": {"method": "r²SCAN+rVV10", "program": "dft", "energy_above_hull_meV_per_atom": 75, "magnetic_order": "ferrimagnetic", "kind_of_order_is_decided_in_this_method": false}, "notes_on_the_results": {"notes": ["With 2% less and more volume (steps of 0.02 in ln V), and the shape and atoms relaxed, in the same magnetic order, the pressure changes by +0.35 and −0.33 GPa, which is a bulk modulus of 16.9 GPa. Each 1% of volume changes a by 0.24%, b by 0.48% and c by 0.26%, and the angles too.", "The integral of the spin density's size, which is 0.17 μB per atom, changes by −7.63% when squeezed and by +6.90% when stretched, so d ln m/d ln V is 3.63. The net moment changes by −0.019 and +0.017 μB per formula unit.", "The remaining notes are on the crystal's structure and ground state.", "The magnetic order is undecided, since the lowest states are too close to rank with confidence. DFT often gives a metal weak moments that the real one lacks, so this one's may not be real."]}, "run_times": {"this_property": ["r²SCAN+rVV10 relaxation in a fixed cell, 7 runs (8 atoms, 288 k-points, spin-polarised): from 49 s (1 step) to 2.2 min (3 steps) on 16 vCPUs, summing to 11 min."]}}